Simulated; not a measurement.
{"material": "amorphous SiO₂/largely crystalline HfO₂ with an oxide layer of 75% Hg and 25% Ta", "family": "dipole layers between amorphous silica and largely crystalline hafnia", "design": {"dopant": "Hg", "codopant": "Ta", "share": 25}, "added_cations_1e14_per_cm2": {"Hg": 5.44, "Ta": 1.81}, "method": "Learned potentials made this structure. NEP89 quenched the two films, and PET-MAD relaxed them, and then, with every mass set to 25 u, melted the middle of the stack at 5000 K, held it at 3200 K for 4.5 ps, cooled it to 1400 K in 9 ps and then to 100 K, and relaxed it. r²SCAN at 500 eV (PAW, Γ point, dipole correction) then relaxed it for up to 12 steps, towards 0.12 eV/Å. Atoms tagged 0 stayed where the potentials put them, and those tagged 2 moved as one body. The undoped stacks' and crystalline oxides' values were calculated beforehand in the DFT code, with the same PAW files. A threshold shift is the vacuum step of a blank, which is the same stack with a layer of HfO₂, less this stack's.", "check_against_measurements": "This method missed its check: for six elements, differences between mean shifts were 0.32 V off, where 0.25 was allowed and predicting no change gives 0.44. That supports a large change's direction, and not its size. The other quantities are unchecked. No measured shift was compared for Hg.", "limits": "There is no silicon channel, gate metal or fixed charge, and the layer was put at the interface by hand. The potentials have no explicit long-range electrostatics. PET-MAD's energies favour large dipoles more than r²SCAN's do, so it probably exaggerates differences between layers. The slab's free faces can set its gap. The melt's height is fixed by an assumed volume for each oxide, which the added thickness mostly repeats.", "note": "This is one small glass. Its step scatters from glass to glass by 0.6 to 1.2 V, depending on the layer, so only the mean of many is a prediction. A state's shares are as the DFT code divides it among the atoms, and another division would give other shares.", "zero_of_the_shifts": "The blank only adds HfO₂ to HfO₂, which should shift nothing, yet its vacuum step lies 0.26 ± 0.05 V from that of the stack with no layer, for an unknown cause. So the zero of these shifts is unsure by about that much, and those from the blank were mostly more negative than the measured ones.", "left_out_of_the_mean_because": "the gap was under 0.2 eV", "r2SCAN": {"vacuum_step_hafnia_less_silica_eV": -0.592, "slab_gap_eV": 0.029, "highest_filled_state_shares": {"O": 0.77, "Si": 0.0, "Hf": 0.04, "Hg": 0.18, "Ta": 0.0}, "lowest_empty_state_shares": {"O": 0.81, "Si": 0.0, "Hf": 0.04, "Hg": 0.15, "Ta": 0.0}, "threshold_shift_V": -0.967, "largest_force_left_eV_per_angstrom": 0.109, "dopants": {"Hg": {"effective_coordination_number": 2.18, "oxygen_bond_angstrom": 2.117, "share_of_its_oxygens_on_Si": 0.45, "share_of_its_oxygens_on_Hf": 0.36}, "Ta": {"effective_coordination_number": 5.12, "oxygen_bond_angstrom": 1.952, "share_of_its_oxygens_on_Si": 0.0, "share_of_its_oxygens_on_Hf": 0.82}}, "Si_O_Si_bridges": 43, "oxygens_on_one_Si": 10, "O_O_bonds": 0}, "structure_from_the_learned_potentials": {"cell_angstrom": [10.5, 10.5, 29.0], "elements": "O O Si O O O O Si Si O O Si O O O Si O O Si Si Si O O Si O O O Si O O Si Si O O O O O Si Si O O O Si Si O O Si O O Si O O O O O O O O O Si O Si Si O O O O Si Si O O Si O Hf O Hf O Hf Hf O O Hf Hf O O O O Hf O O O O O O O Hf O Hf O Hf O Hf O O Hf O O Hf O O O Hf O Hf O O O O O Hf O O O Hf O O O O Hf Hf O Hf Hf Hf O O O Hf O O O O O Hf O O O Hg O O Ta O O O Hg O Hg Hg Hg Hg O O Ta", "tags": "0111010001010011100100100000110011000100101011101110101000011010111101111122111211212222112221121111121221112222222211111211121212211212222112221111111111111111111", "positions_angstrom": [[2.293, 9.936, 7.048], [7.651, 0.571, 10.011], [5.195, 7.873, 11.774], [2.833, 5.554, 10.505], [10.026, 10.475, 7.253], [5.595, 7.692, 10.192], [7.614, 9.796, 5.944], [3.198, 8.731, 6.453], [0.568, 2.601, 8.521], [3.207, 4.177, 12.71], [9.346, 1.275, 5.156], [3.76, 0.046, 11.44], [1.461, 1.271, 8.528], [9.196, 4.045, 5.287], [3.646, 1.416, 12.302], [6.666, 6.576, 9.596], [4.462, 9.269, 12.146], [6.15, 9.936, 8.1], [1.002, 10.329, 7.947], [0.21, 5.906, 13.24], [3.392, 6.002, 7.329], [3.493, 7.612, 7.606], [9.558, 6.103, 12.0], [0.441, 7.893, 5.653], [5.853, 1.203, 6.138], [0.282, 7.858, 7.294], [1.754, 5.787, 7.396], [6.083, 5.442, 6.595], [6.414, 5.338, 10.588], [4.828, 0.334, 10.212], [0.398, 6.431, 8.105], [9.341, 2.633, 6.076], [8.218, 7.151, 9.89], [3.916, 3.169, 10.43], [2.081, 8.043, 5.381], [0.166, 2.857, 6.979], [4.703, 9.292, 5.971], [3.028, 4.239, 9.596], [6.062, 10.117, 6.483], [10.09, 9.16, 5.072], [5.587, 3.165, 12.669], [6.029, 2.026, 8.599], [2.646, 4.688, 17.03], [9.2, 10.286, 5.848], [0.851, 9.354, 9.208], [1.538, 3.706, 9.191], [0.69, 9.704, 10.762], [9.614, 5.577, 7.509], [10.197, 0.439, 11.039], [4.107, 2.969, 12.055], [9.692, 2.358, 9.376], [6.267, 6.156, 8.038], [4.292, 6.658, 12.368], [4.55, 5.86, 6.128], [2.212, 10.044, 11.237], [10.116, 6.56, 5.141], [7.469, 5.895, 5.822], [5.995, 3.833, 6.599], [8.076, 2.392, 7.056], [6.164, 0.555, 9.3], [2.614, 7.068, 20.048], [9.087, 5.544, 5.932], [9.004, 1.401, 10.529], [3.85, 4.76, 8.299], [10.322, 8.443, 11.328], [1.668, 6.363, 12.661], [1.369, 4.529, 18.041], [3.004, 5.687, 12.11], [6.465, 2.39, 7.081], [3.929, 5.142, 17.954], [0.265, 6.504, 9.678], [9.647, 7.093, 10.709], [7.597, 7.519, 19.041], [8.183, 0.815, 19.717], [4.537, 0.486, 21.919], [8.029, 1.748, 23.498], [4.669, 7.636, 18.804], [1.035, 5.672, 19.684], [0.804, 7.307, 16.17], [6.275, 2.899, 23.927], [2.75, 4.61, 20.357], [6.208, 8.841, 18.348], [9.775, 4.333, 22.395], [9.826, 4.562, 20.309], [4.536, 5.736, 21.913], [9.782, 0.457, 23.872], [1.026, 0.491, 21.914], [4.531, 6.995, 23.495], [6.413, 1.966, 20.088], [10.377, 6.958, 14.387], [9.785, 8.148, 23.925], [8.032, 8.464, 22.112], [4.534, 8.462, 22.106], [6.217, 9.83, 20.163], [5.514, 1.403, 15.585], [4.53, 1.748, 23.498], [6.198, 4.815, 20.089], [4.246, 5.828, 19.776], [2.005, 1.245, 17.805], [3.802, 1.536, 16.564], [9.895, 7.029, 19.97], [1.027, 1.748, 23.496], [0.852, 9.813, 18.587], [1.026, 3.215, 22.105], [1.028, 6.999, 23.492], [2.924, 1.916, 20.255], [1.043, 7.293, 18.221], [8.277, 5.841, 19.909], [6.286, 0.457, 23.869], [4.529, 3.21, 22.103], [2.778, 5.706, 23.857], [9.782, 9.585, 22.398], [8.025, 5.741, 21.914], [2.778, 4.329, 22.392], [8.026, 3.214, 22.107], [1.021, 5.739, 21.912], [4.698, 2.353, 18.235], [2.254, 8.795, 16.589], [9.46, 9.678, 20.279], [9.636, 8.526, 18.596], [8.031, 9.912, 18.107], [2.779, 8.146, 23.923], [0.209, 4.342, 13.526], [4.595, 0.932, 19.804], [6.625, 7.486, 16.557], [6.28, 5.706, 23.871], [7.801, 2.041, 17.968], [6.279, 8.147, 23.928], [2.756, 8.551, 18.663], [6.285, 9.581, 22.4], [8.037, 0.49, 21.916], [1.268, 0.99, 19.807], [6.414, 3.353, 18.456], [6.278, 4.332, 22.397], [8.592, 2.293, 11.803], [9.777, 2.9, 23.925], [2.779, 0.456, 23.865], [8.031, 6.996, 23.499], [2.778, 2.897, 23.923], [7.97, 4.843, 18.191], [9.932, 1.739, 19.782], [1.031, 8.465, 22.101], [9.776, 5.707, 23.867], [2.782, 9.581, 22.398], [2.407, 0.584, 15.369], [2.874, 9.855, 20.218], [6.266, 4.357, 16.564], [7.238, 9.632, 14.237], [10.186, 1.238, 15.893], [10.21, 9.107, 16.478], [1.093, 0.023, 16.584], [2.195, 5.869, 15.991], [9.37, 6.719, 16.96], [6.625, 7.995, 12.577], [7.728, 0.843, 16.154], [4.534, 10.207, 18.034], [7.404, 6.458, 13.566], [7.532, 3.843, 11.195], [5.738, 3.58, 14.721], [0.03, 2.87, 14.81], [3.09, 3.369, 16.167], [8.101, 5.198, 14.897], [7.673, 5.945, 16.621]]}, "structure_after_r2SCAN": {"cell_angstrom": [10.5, 10.5, 29.0], "elements": "O O Si O O O O Si Si O O Si O O O Si O O Si Si Si O O Si O O O Si O O Si Si O O O O O Si Si O O O Si Si O O Si O O Si O O O O O O O O O Si O Si Si O O O O Si Si O O Si O Hf O Hf O Hf Hf O O Hf Hf O O O O Hf O O O O O O O Hf O Hf O Hf O Hf O O Hf O O Hf O O O Hf O Hf O O O O O Hf O O O Hf O O O O Hf Hf O Hf Hf Hf O O O Hf O O O O O Hf O O O Hg O O Ta O O O Hg O Hg Hg Hg Hg O O Ta", "tags": "0111010001010011100100100000110011000100101011101110101000011010111101111122111211212222112221121111121221112222222211111211121212211212222112221111111111111111111", "positions_angstrom": [[2.293, 9.936, 7.048], [7.622, 0.573, 10.037], [5.158, 7.807, 11.791], [2.826, 5.511, 10.549], [10.026, 10.475, 7.253], [5.569, 7.618, 10.22], [7.614, 9.796, 5.944], [3.198, 8.731, 6.453], [0.568, 2.601, 8.521], [3.265, 4.086, 12.716], [9.346, 1.275, 5.156], [3.705, -0.034, 11.4], [1.461, 1.271, 8.528], [9.196, 4.045, 5.287], [3.515, 1.336, 12.244], [6.641, 6.506, 9.614], [4.449, 9.223, 12.137], [6.15, 9.936, 8.1], [1.002, 10.329, 7.947], [0.113, 5.604, 13.193], [3.392, 6.002, 7.329], [3.493, 7.612, 7.606], [9.551, 5.906, 11.919], [0.441, 7.893, 5.653], [5.853, 1.203, 6.138], [0.282, 7.858, 7.294], [1.754, 5.787, 7.396], [6.083, 5.442, 6.595], [6.349, 5.251, 10.576], [4.802, 0.3, 10.2], [0.398, 6.431, 8.105], [9.341, 2.633, 6.076], [8.191, 7.061, 9.919], [3.872, 3.111, 10.382], [2.081, 8.043, 5.381], [0.166, 2.857, 6.979], [4.703, 9.292, 5.971], [3.012, 4.228, 9.585], [6.062, 10.117, 6.483], [10.09, 9.16, 5.072], [5.566, 2.899, 12.585], [6.029, 2.026, 8.599], [2.17, 4.289, 17.096], [9.2, 10.286, 5.848], [0.809, 9.344, 9.194], [1.518, 3.722, 9.182], [0.641, 9.622, 10.76], [9.614, 5.577, 7.509], [10.162, 0.366, 11.05], [4.066, 2.852, 11.986], [9.702, 2.321, 9.39], [6.267, 6.156, 8.038], [4.238, 6.618, 12.419], [4.55, 5.86, 6.128], [2.18, 9.907, 11.216], [10.116, 6.56, 5.141], [7.469, 5.895, 5.822], [5.995, 3.833, 6.599], [8.076, 2.392, 7.056], [6.148, 0.553, 9.302], [2.04, 6.679, 20.083], [9.087, 5.544, 5.932], [9.0, 1.371, 10.539], [3.85, 4.76, 8.299], [10.28, 8.351, 11.331], [1.606, 6.141, 12.77], [0.864, 4.169, 18.083], [2.982, 5.598, 12.158], [6.465, 2.39, 7.081], [3.489, 4.642, 18.033], [0.277, 6.478, 9.673], [9.631, 6.989, 10.711], [7.009, 7.152, 19.054], [7.496, 0.385, 19.762], [3.936, 0.076, 21.949], [7.428, 1.337, 23.528], [4.09, 7.242, 18.83], [0.44, 5.295, 19.724], [0.321, 6.917, 16.218], [5.674, 2.488, 23.957], [2.161, 4.215, 20.367], [5.617, 8.434, 18.292], [9.174, 3.923, 22.426], [9.225, 4.177, 20.306], [3.936, 5.325, 21.944], [9.181, 0.047, 23.902], [0.425, 0.081, 21.944], [3.93, 6.585, 23.525], [5.794, 1.615, 20.13], [10.077, 6.557, 14.362], [9.184, 7.738, 23.955], [7.432, 8.053, 22.142], [3.933, 8.052, 22.136], [5.661, 9.476, 20.136], [5.024, 1.036, 15.594], [3.929, 1.337, 23.528], [5.603, 4.438, 20.118], [3.687, 5.464, 19.832], [1.49, 0.806, 17.83], [3.271, 1.142, 16.567], [9.298, 6.652, 19.969], [0.426, 1.338, 23.527], [0.244, 9.444, 18.605], [0.425, 2.805, 22.135], [0.428, 6.588, 23.522], [2.328, 1.547, 20.28], [0.478, 6.922, 18.259], [7.673, 5.477, 19.954], [5.685, 0.047, 23.9], [3.928, 2.799, 22.133], [2.178, 5.296, 23.887], [9.181, 9.175, 22.428], [7.424, 5.331, 21.945], [2.177, 3.918, 22.423], [7.426, 2.804, 22.137], [0.42, 5.328, 21.942], [4.124, 1.917, 18.254], [1.712, 8.429, 16.624], [8.853, 9.287, 20.272], [9.045, 8.13, 18.563], [7.432, 9.536, 18.071], [2.178, 7.735, 23.953], [0.113, 4.028, 13.438], [4.032, 0.526, 19.832], [6.034, 7.111, 16.589], [5.679, 5.296, 23.901], [7.176, 1.673, 18.055], [5.678, 7.737, 23.958], [2.186, 8.176, 18.7], [5.684, 9.171, 22.431], [7.436, 0.08, 21.946], [0.676, 0.579, 19.869], [5.774, 3.022, 18.492], [5.677, 3.922, 22.428], [8.608, 2.264, 11.821], [9.176, 2.489, 23.955], [2.178, 0.046, 23.895], [7.43, 6.585, 23.529], [2.177, 2.487, 23.953], [7.362, 4.497, 18.228], [9.318, 1.272, 19.823], [0.431, 8.055, 22.131], [9.175, 5.297, 23.897], [2.182, 9.171, 22.428], [1.882, 0.185, 15.367], [2.272, 9.5, 20.234], [5.798, 3.937, 16.516], [6.785, 9.731, 14.084], [9.721, 0.958, 15.834], [9.678, 8.749, 16.458], [0.556, -0.346, 16.58], [1.756, 5.518, 16.098], [8.818, 6.402, 16.966], [6.593, 7.976, 12.607], [7.314, 0.665, 16.198], [3.95, 9.796, 18.045], [7.324, 6.42, 13.652], [7.506, 3.779, 11.178], [5.498, 3.25, 14.625], [-0.286, 2.553, 14.698], [2.534, 2.961, 16.209], [7.639, 4.937, 14.922], [7.123, 5.599, 16.656]]}, "run_times": ["melt and quench of 2 cells with the learned potential PET-MAD, 64 runs (163 atoms): 2,090 to 4,747 s each on 4 vCPUs (AMD EPYC, Intel Xeon).", "r²SCAN relaxation, 121 runs (163 atoms): 178 to 1,068 s each on 16 vCPUs (AMD EPYC, Intel Xeon).", "HSE06 single point, 3 runs (163 atoms): 569 to 988 s each on 16 vCPUs (AMD EPYC, Intel Xeon)."]}